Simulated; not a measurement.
{"formula": "MnHf(SO4)3", "space_group": "R3c", "property": "Raman spectrum", "method": {"name": "harmonic modes at Γ, from force constants by displacements in r²SCAN+U, and Born charges and Raman tensors by perturbation theory in PBEsol, with Placzek's formula for a powder's areas at 532 nm and 300 K, off resonance", "program": "The DFT code, with our own scripts for the modes, their symmetries and their areas", "known_error": "In our tests on 11 magnets with a gap, ten of them with a U, half of 62 measured Raman lines were met within 1.2%, and nine in ten within 3.8%."}, "notes": ["Strongest means of largest area. Widths aren't calculated, and a narrow line may stand taller.", "At third order the DFT code takes a magnet only in a GGA without a U, whose gap is usually far too narrow, and the response may then be several times too large. So the lines' areas, the permittivity and any longitudinal frequency are unsettled, and nothing that rests on them counts as a value.", "Only a few kinds of bond are examined in naming a mode's motion, so it may also stretch others.", "Polar modes are given at their transverse frequencies, with only the Raman area that is scattered within about 15 cm⁻¹ of those. Their longitudinal and oblique waves scatter at other frequencies, and are left out of the lines, the total and the shares.", "Scattering by magnons is left out.", "The values leave out spin–orbit coupling.", "The remaining notes are on the crystal's structure and ground state.", "In our tests on oxides of divalent Mn or Ni, the gap in r²SCAN with a U was mostly too narrow, by up to 1.8 eV.", "r²SCAN+U can choose the wrong magnetic order, or give one to a crystal that really has none."], "caution": "Some of these results are doubtful; see the notes after them.", "values": {"lines_allowed_by_symmetry": 49, "strongest_line_cm-1": null, "strongest_line_percent_of_area": null, "strongest_line_efficiency_1e-9_per_cm_per_sr": null, "total_efficiency_1e-9_per_cm_per_sr": null, "lines": [{"frequency_cm-1": 46, "symmetry": "E", "area_percent_of_strongest": null, "kinetic_energy_and_motion": "O 91%; turns SO₄ groups"}, {"frequency_cm-1": 80, "symmetry": "E", "area_percent_of_strongest": null, "kinetic_energy_and_motion": "O 87%; turns SO₄ groups"}, {"frequency_cm-1": 93, "symmetry": "A1", "area_percent_of_strongest": null, "kinetic_energy_and_motion": "O 56%, Mn 21%, Hf 21%"}, {"frequency_cm-1": 94, "symmetry": "E", "area_percent_of_strongest": null, "kinetic_energy_and_motion": "O 67%"}, {"frequency_cm-1": 97, "symmetry": "E", "area_percent_of_strongest": null, "kinetic_energy_and_motion": "O 50%, Hf 30%"}, {"frequency_cm-1": 103, "symmetry": "A1", "area_percent_of_strongest": null, "kinetic_energy_and_motion": "O 63%, S 24%; shifts SO₄ groups"}, {"frequency_cm-1": 109, "symmetry": "E", "area_percent_of_strongest": null, "kinetic_energy_and_motion": "O 70%"}, {"frequency_cm-1": 122, "symmetry": "A1", "area_percent_of_strongest": null, "kinetic_energy_and_motion": "O 64%, S 23%; shifts SO₄ groups"}, {"frequency_cm-1": 123, "symmetry": "E", "area_percent_of_strongest": null, "kinetic_energy_and_motion": "O 65%, S 21%; shifts SO₄ groups"}, {"frequency_cm-1": 133, "symmetry": "A1", "area_percent_of_strongest": null, "kinetic_energy_and_motion": "O 96%; turns SO₄ groups"}, {"frequency_cm-1": 140, "symmetry": "E", "area_percent_of_strongest": null, "kinetic_energy_and_motion": "O 63%"}, {"frequency_cm-1": 153, "symmetry": "E", "area_percent_of_strongest": null, "kinetic_energy_and_motion": "O 85%; turns SO₄ groups"}, {"frequency_cm-1": 161, "symmetry": "E", "area_percent_of_strongest": null, "kinetic_energy_and_motion": "O 81%; turns SO₄ groups"}, {"frequency_cm-1": 182, "symmetry": "A1", "area_percent_of_strongest": null, "kinetic_energy_and_motion": "O 79%; turns SO₄ groups"}, {"frequency_cm-1": 183, "symmetry": "E", "area_percent_of_strongest": null, "kinetic_energy_and_motion": "O 64%"}, {"frequency_cm-1": 190, "symmetry": "E", "area_percent_of_strongest": null, "kinetic_energy_and_motion": "Hf 42%, O 39%"}, {"frequency_cm-1": 220, "symmetry": "E", "area_percent_of_strongest": null, "kinetic_energy_and_motion": "Mn 56%, O 27%, Hf 16%"}, {"frequency_cm-1": 247, "symmetry": "A1", "area_percent_of_strongest": null, "kinetic_energy_and_motion": "O 49%, Mn 44%; stretches Mn–O"}, {"frequency_cm-1": 249, "symmetry": "E", "area_percent_of_strongest": null, "kinetic_energy_and_motion": "O 50%, Mn 39%; stretches Mn–O"}, {"frequency_cm-1": 281, "symmetry": "A1", "area_percent_of_strongest": null, "kinetic_energy_and_motion": "O 77%, Hf 16%"}, {"frequency_cm-1": 283, "symmetry": "E", "area_percent_of_strongest": null, "kinetic_energy_and_motion": "O 84%; shifts SO₄ groups"}, {"frequency_cm-1": 296, "symmetry": "E", "area_percent_of_strongest": null, "kinetic_energy_and_motion": "O 81%; shifts SO₄ groups"}, {"frequency_cm-1": 413, "symmetry": "E", "area_percent_of_strongest": null, "kinetic_energy_and_motion": "O 100%; bends SO₄ groups"}, {"frequency_cm-1": 430, "symmetry": "E", "area_percent_of_strongest": null, "kinetic_energy_and_motion": "O 99%; bends SO₄ groups"}, {"frequency_cm-1": 440, "symmetry": "A1", "area_percent_of_strongest": null, "kinetic_energy_and_motion": "O 100%; bends SO₄ groups"}, {"frequency_cm-1": 442, "symmetry": "E", "area_percent_of_strongest": null, "kinetic_energy_and_motion": "O 99%; bends SO₄ groups"}, {"frequency_cm-1": 447, "symmetry": "E", "area_percent_of_strongest": null, "kinetic_energy_and_motion": "O 99%; bends SO₄ groups"}, {"frequency_cm-1": 450, "symmetry": "A1", "area_percent_of_strongest": null, "kinetic_energy_and_motion": "O 98%; bends SO₄ groups"}, {"frequency_cm-1": 576, "symmetry": "E", "area_percent_of_strongest": null, "kinetic_energy_and_motion": "O 74%, S 26%; bends SO₄ groups"}, {"frequency_cm-1": 585, "symmetry": "E", "area_percent_of_strongest": null, "kinetic_energy_and_motion": "O 73%, S 26%; bends SO₄ groups"}, {"frequency_cm-1": 585, "symmetry": "A1", "area_percent_of_strongest": null, "kinetic_energy_and_motion": "O 72%, S 26%; bends SO₄ groups"}, {"frequency_cm-1": 610, "symmetry": "E", "area_percent_of_strongest": null, "kinetic_energy_and_motion": "O 57%, S 43%; bends SO₄ groups"}, {"frequency_cm-1": 618, "symmetry": "A1", "area_percent_of_strongest": null, "kinetic_energy_and_motion": "O 63%, S 34%; bends SO₄ groups"}, {"frequency_cm-1": 619, "symmetry": "E", "area_percent_of_strongest": null, "kinetic_energy_and_motion": "O 63%, S 35%; bends SO₄ groups"}, {"frequency_cm-1": 649, "symmetry": "A1", "area_percent_of_strongest": null, "kinetic_energy_and_motion": "O 68%, S 32%; bends SO₄ groups"}, {"frequency_cm-1": 650, "symmetry": "E", "area_percent_of_strongest": null, "kinetic_energy_and_motion": "O 70%, S 29%; bends SO₄ groups"}, {"frequency_cm-1": 657, "symmetry": "E", "area_percent_of_strongest": null, "kinetic_energy_and_motion": "O 72%, S 27%; bends SO₄ groups"}, {"frequency_cm-1": 964, "symmetry": "E", "area_percent_of_strongest": null, "kinetic_energy_and_motion": "O 61%, S 39%; stretches S–O antisymmetrically"}, {"frequency_cm-1": 965, "symmetry": "A1", "area_percent_of_strongest": null, "kinetic_energy_and_motion": "O 59%, S 41%; stretches S–O antisymmetrically"}, {"frequency_cm-1": 970, "symmetry": "E", "area_percent_of_strongest": null, "kinetic_energy_and_motion": "O 63%, S 37%; stretches S–O antisymmetrically"}, {"frequency_cm-1": 1020, "symmetry": "E", "area_percent_of_strongest": null, "kinetic_energy_and_motion": "O 88%; stretches S–O"}, {"frequency_cm-1": 1040, "symmetry": "E", "area_percent_of_strongest": null, "kinetic_energy_and_motion": "O 91%; stretches S–O"}, {"frequency_cm-1": 1084, "symmetry": "A1", "area_percent_of_strongest": null, "kinetic_energy_and_motion": "O 99%; stretches S–O symmetrically"}, {"frequency_cm-1": 1153, "symmetry": "E", "area_percent_of_strongest": null, "kinetic_energy_and_motion": "O 71%, S 29%; stretches S–O"}, {"frequency_cm-1": 1166, "symmetry": "E", "area_percent_of_strongest": null, "kinetic_energy_and_motion": "O 68%, S 32%; stretches S–O antisymmetrically"}, {"frequency_cm-1": 1240, "symmetry": "E", "area_percent_of_strongest": null, "kinetic_energy_and_motion": "O 56%, S 44%; stretches S–O antisymmetrically"}, {"frequency_cm-1": 1242, "symmetry": "A1", "area_percent_of_strongest": null, "kinetic_energy_and_motion": "O 62%, S 38%; stretches S–O antisymmetrically"}, {"frequency_cm-1": 1267, "symmetry": "E", "area_percent_of_strongest": null, "kinetic_energy_and_motion": "O 56%, S 44%; stretches S–O antisymmetrically"}, {"frequency_cm-1": 1270, "symmetry": "A1", "area_percent_of_strongest": null, "kinetic_energy_and_motion": "O 58%, S 42%; stretches S–O antisymmetrically"}], "optical_modes_by_where_symmetry_allows_them": {"Raman and infrared": "16A1 + 33E", "neither Raman nor infrared": "17A2"}, "mean_electronic_permittivity_in_PBEsol": null}, "structure": {"cell": {"a": 8.633, "c": 23.951}, "sites": [["Mn", "6a", 0, 0, 0.0066], ["Hf", "6a", 0, 0, 0.2068], ["S", "18b", 0.0474, 0.3787, 0.273], ["O", "18b", 0.0636, 0.2228, 0.5611], ["O", "18b", 0.0566, 0.2162, 0.2558], ["O", "18b", 0.1251, 0.4669, 0.6227], ["O", "18b", 0.171, 0.4521, 0.3223]], "relaxed_in": "r²SCAN+U (U = 1.7 eV on Mn)", "starting_structure": "a guess, made by putting other elements into another crystal's structure, and relaxing or resizing it with learned potentials"}, "ground_state": {"method": "r²SCAN+U", "program": "dft", "energy_above_hull_meV_per_atom": 0, "magnetic_order": "antiferromagnetic"}, "notes_on_the_results": {"notes": ["Its lines under 50 cm⁻¹ aren't counted among the strongest, in the shares or in the efficiencies. They lie close to the laser's own line, and their areas go nearly as the inverse square of an unsure frequency. As calculated, and in percent of the strongest line above 50 cm⁻¹, the area is under 1 at 46 cm⁻¹.", "By the unsettled areas, the line of largest area above 50 cm⁻¹, at 1153 cm⁻¹ and of symmetry E, has an efficiency of 89.5 × 10⁻⁹ per cm and steradian, and 13% of the area of all the transverse lines above 50 cm⁻¹. Together, they have 709 × 10⁻⁹ per cm and steradian.", "The line at 1084 cm⁻¹ is 86% as strong as the strongest, so a small error could make them change places.", "For the three strongest lines above 50 cm⁻¹ by the unsettled areas, the sites with at least 15% of the kinetic energy are: O1 (40%), O3 (31%) and S (29%) in the E line at 1153 cm⁻¹; O2 (40%), O4 (26%), O1 (18%) and O3 (16%) in the A1 line at 1084 cm⁻¹; O1 (44%) and S (38%) in the A1 line at 1242 cm⁻¹. An element's sites are numbered in the structure's order.", "With a least direct gap of only 2.96 eV in PBEsol, the Raman strengths are rough, and in our test a gap of 1.2 eV gave ZnO the wrong strongest line. They grow fast as a gap narrows, so any error in the gap shows in them, and a laser of 2.33 eV that is near the real gap, or above it, gives other strengths, by resonance.", "A separate calculation of its harmonic spectrum, by frozen waves, found no imaginary mode at its own wavevectors."]}, "run_times": {"this_property": ["r²SCAN+U finite-difference Γ-point phonons with their ground state (34 atoms, 25 k-points, spin-polarised): 28 min on 16 vCPUs (Intel Xeon).", "PBEsol single point, 2 runs (34 atoms, 25 k-points, spin-polarised): 48 to 62 s each on 4 vCPUs (Intel Xeon).", "PBEsol single point (34 atoms, 108 k-points, spin-polarised): 39 s on 16 vCPUs (Intel Xeon).", "PBEsol DFPT Raman tensors and χ⁽²⁾ with their ground state (34 atoms, 3×3×3 k-mesh, spin-polarised): 62 min on 16 vCPUs (Intel Xeon).", "PBEsol DFPT permittivity and Born charges with their ground state (34 atoms, 25 k-points, further k-points of its own for the field's response, spin-polarised): 71 s on 16 vCPUs (Intel Xeon).", "PBEsol single point with band energies, 2 runs (34 atoms, 108 k-points, spin-polarised): 34 s (bands at 36 k-points) and 84 s (bands at 33 k-points) on 16 vCPUs.", "Together these used 25 vCPU-hours."]}}